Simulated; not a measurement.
{"formula": "AcSnRuO6", "space_group": "P-31c", "property": "Bader charges", "method": {"name": "r²SCAN, with Bader's analysis of the density", "program": "our DFT code", "known_error": "In our tests on over 100 crystals, our DFT code's and VASP's mean charges of an element differed by 0.01 e in the median, and by about 0.3 e at most, in perchlorates, where our DFT code's match a calculation with all the electrons."}, "notes": ["A Bader charge is not an oxidation state: in a salt it's usually smaller, and in an alloy it also counts how the atoms share the space.", "Our own script averages the atoms' charges, and gives any maximum of the density on a bond between two like atoms of a non-metal or metalloid to those atoms.", "The values leave out spin–orbit coupling.", "The remaining notes are on the crystal's structure and ground state.", "The magnetic orders were compared without spin–orbit coupling, which is strong on Ru, and can change which is lowest.", "r²SCAN can choose the wrong magnetic order, or give one to a crystal that really has none."], "caution": "The crystal's structure or ground state is in some doubt; see the notes after the results.", "values": {"mean_charges_e": {"Ac": 2.42, "Sn": 2.55, "Ru": 2.15, "O": -1.19}, "mean_basin_volumes_Å3": {"Ac": 22.8, "Sn": 10.1, "Ru": 9.9, "O": 14.8}}, "structure": {"cell": {"a": 5.326, "c": 10.699}, "sites": [["Ac", "2b", 0, 0, 0], ["Sn", "2c", "1/3", "2/3", 0.25], ["Ru", "2d", "2/3", "1/3", 0.25], ["O", "12i", 0.0153, 0.3817, 0.6464]], "relaxed_in": "r²SCAN", "starting_structure": "a calculated one from the Alexandria database"}, "ground_state": {"method": "r²SCAN", "program": "our DFT code", "energy_above_hull_meV_per_atom": 0, "magnetic_order": "antiferromagnetic"}, "notes_on_the_results": {"notes": ["The remaining notes are on the crystal's structure and ground state.", "Without a U, the gap in r²SCAN of a compound with moments on an open d shell can be several times too narrow."]}, "run_times": {"this_property": ["Our DFT code, r²SCAN single point with Bader charges (36 atoms, 96 k-points, spin-polarised): 2.8 min on 16 vCPUs (Intel Xeon)."]}}